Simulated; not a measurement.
{"formula": "Sc6SbS4", "space_group": "Cmcm", "property": "plasma frequency and Fermi velocity", "method": {"name": "r²SCAN", "program": "The DFT code and BoltzTraP2 26.3.1", "known_error": "In our tests on 28 metals, its plasma frequencies missed the measured ones by 13% in the median and were mostly too high, most of all in the magnets Fe and FeSn, at 1.7 and 2.6 times the measured."}, "notes": ["BoltzTraP2 interpolated the bands from 258 irreducible k-points. The sums over the Fermi surface are at 300 K, without spin–orbit coupling. The plasma frequency is Drude's, unscreened. All electrons are taken to have one mean free path λ, which isn't calculated. Correlations that make electrons heavier are left out."], "structure": {"cell": {"a": 3.77, "b": 12.114, "c": 18.675}, "sites": [["Sc", "4a", 0, 0, 0], ["Sc", "4c", 0, 0.1518, 0.25], ["Sc", "8f", 0, 0.2738, 0.5848], ["Sc", "8f", 0, 0.4595, 0.1596], ["Sb", "4c", 0, 0.8327, 0.25], ["S", "8f", 0, 0.0916, 0.1227], ["S", "8f", 0, 0.3615, 0.0409]], "relaxed_in": "r²SCAN", "starting_structure": "a calculated one from the Alexandria database"}, "values": {"plasma_frequency_eV": 2.31, "rms_fermi_velocity_1e5_m_per_s": 2.41, "resistivity_times_mean_free_path_1e-16_ohm_m2": 25.5, "lowest_plasma_frequency_eV": 1.85, "highest_plasma_frequency_eV": 2.82, "resistivity_times_mean_free_path_along_best_axis_1e-16_ohm_m2": 19.0, "resistivity_times_mean_free_path_along_worst_axis_1e-16_ohm_m2": 37.6}, "ground_state": {"method": "r²SCAN", "program": "dft", "energy_above_hull_meV_per_atom": 20, "magnetic_order": "none"}, "notes_on_the_results": {"notes": ["The plasma frequency is 2.82 eV along a, 2.13 along c and 1.85 along b, with a root mean square of 2.31. On their own k-mesh, these sums have 0.68 states per eV and atom at the Fermi level.", "The resistivity times λ is 19.0 × 10⁻¹⁶ Ω m² along a, 26.0 along c and 37.6 along b, with a harmonic mean of 25.5."]}, "run_times": {"this_property": ["r²SCAN single point with band energies, 5 runs (22 atoms, 216 k-points): from 19 s (bands at 50 k-points) to 1.8 min (bands at 110 k-points) on 16 vCPUs, summing to 4.9 min.", "BoltzTraP2, band interpolation and Boltzmann transport, 3 runs (22 atoms): from 3 s (11 bands, 50 irreducible k-points) to 4 s (12 bands, 258 irreducible k-points) on 4 vCPUs (Intel Xeon), summing to 10 s.", "Together these used 79 vCPU-minutes."]}}